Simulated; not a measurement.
{"material": "Pd(111) on LiCl(001) (rock salt structure)", "family": "metal films on oxides and halides", "design": {"metal": "Pd(111)", "substrate": "LiCl(001)"}, "interface": "Pd(111) on LiCl(001) (rock salt structure)", "metal_structure": "fcc", "model": "A clean film on a clean face, at 0 K. It is strained to a common cell with at least six of its atoms to a layer, and never to a smaller one or a multiple of that, even where the two lattices match, so it usually meets the face at many different sites. The work of adhesion is the work to part them, or twice the metal's surface energy if that is less. The contact angle follows from it by the Young–Dupré equation.", "method": "r²SCAN+rVV10 with PAW at 450 eV, in the DFT code. The learned potential PET-MAD searched for the face's reconstruction and the film's placing, and DFT relaxed the lowest that it found, with the ceramic's lower half held and the film's outer layers rigid. There is no dipole correction. Each material's crystal and surface energy, and an insulator's band edges, were calculated once beforehand, and aren't among this design's timed runs.", "check_against_measurements": {"summary": "The work of adhesion was compared with published wetting, mostly read at second hand (Harding 1970, Ogino 1973, Li 1992, Gladkikh 2015, and others). Nearly all is of liquid drops, whose works were divided by 0.78, the median ratio of the liquids' measured tensions to the calculated surface energies. On 46 pairs, changes were 0.73 J/m² off, against 0.84 for predicting none, but changes of substrate alone were no better than predicting none, and Fe, Co and Ni on silica came out about 1 J/m² too low. So the least change is supported only for a change of metal. A single contact angle, fitted to all pairs, does better, at 0.60. Pairs that reacted in the laboratory were left out, though some are allowed here, such as Ti on MgO. The angle was not scored, and the height and the barrier are unchecked. Three pairs that were found later, on Y₂O₃ and BaTiO₃, were missed by 0.4 to 0.6 J/m², and leave those figures nearly as they are. Only 16 of the listed crystals were compared, so the rest are unchecked, as are films of Sb, Bi and compounds.", "properties": {"work of adhesion": {"bar": "missed, with an error in a change of 0.73 J/m² where at most 0.45 was allowed, and 73% of signs right where 80% were needed", "least_change_taken_as_resolved": "0.8 J/m²"}}, "failed": {"a work of adhesion's change between two substrates": "an error in a change of 0.68 J/m², against a bar of 0.45 and 0.60 for predicting no change"}}, "work_of_adhesion_J_per_m2": 0.61, "work_to_part_J_per_m2": 0.61, "work_to_part_before_sides_relax_J_per_m2": 0.65, "work_to_part_by_PET_MAD_J_per_m2": 0.36, "given_back_as_sides_relax_J_per_m2": {"film": 0.01, "ceramic": 0.03}, "contact_angle_degrees": 133, "metal_surface_energy_J_per_m2": 1.89, "ceramic_surface_energy_mean_of_both_faces_J_per_m2": 0.29, "first_layer_above_highest_ceramic_atom_angstrom": 2.7, "first_layer_to_nearest_ceramic_atom": {"Pd–Cl": {"least_angstrom": 2.68, "mean_angstrom": 3.1, "film_atoms": 12, "film_atoms_near_the_least": 6, "near_means_within_angstrom": 0.35}, "Pd–Li": {"least_angstrom": 2.86, "mean_angstrom": 3.09, "film_atoms": 12, "film_atoms_near_the_least": 9, "near_means_within_angstrom": 0.35}}, "in_the_top_angstrom_of_a_cell_of_the_bare_face": "1 Cl and 1 Li", "area_angstrom2": 77.4, "film_principal_strains": [0.0264, -0.0415], "angle_as_laid_between_film_shortest_in_plane_bond_and_face_shortest_repeat_degrees": 0.0, "k_mesh": [3, 3, 1], "electron_barrier_with_HSE06_edges_eV": 4.3, "ceramic_HSE06_gap_on_its_mesh_eV": 7.91, "barrier_range_over_the_middle_atoms_eV": 0.12, "barrier_definition": "The bulk's HSE06 conduction edge, lined up on the electrostatic potential at the slab's middle atoms, less the slab's r²SCAN+rVV10 Fermi level. The range is the span of those atoms' line-ups. That span is between single sites of a thin, relaxed slab, and isn't the mean's error. In 173 test designs the innermost atoms alone moved the mean by at most about 0.25 eV.", "bulk_HSE06_and_r2SCAN_edges_seconds_on_16_CPUs": 10, "crystals": ["LiCl is indexed in Fm-3m, with a = 5.080 Å, as DFT relaxed it. It started from the Crystallography Open Database's entry 1010326, which PET-MAD relaxed first."], "structure_relaxed_by_PET_MAD": {"cell_angstrom": [[3.592, 7.184, 0.0], [-7.184, 7.184, 0.0], [0.0, 0.0, 28.28]], "elements": ["Cl", "Cl", "Cl", "Cl", "Cl", "Cl", "Li", "Li", "Li", "Li", "Li", "Li", "Cl", "Cl", "Cl", "Cl", "Cl", "Cl", "Li", "Li", "Li", "Li", "Li", "Li", "Cl", "Cl", "Cl", "Cl", "Cl", "Cl", "Li", "Li", "Li", "Li", "Li", "Li", "Cl", "Cl", "Cl", "Cl", "Cl", "Cl", "Li", "Li", "Li", "Li", "Li", "Li", "Pd", "Pd", "Pd", "Pd", "Pd", "Pd", "Pd", "Pd", "Pd", "Pd", "Pd", "Pd", "Pd", "Pd", "Pd", "Pd", "Pd", "Pd", "Pd", "Pd", "Pd", "Pd", "Pd", "Pd", "Pd", "Pd", "Pd", "Pd", "Pd", "Pd", "Pd", "Pd", "Pd", "Pd", "Pd", "Pd", "Pd", "Pd", "Pd", "Pd", "Pd", "Pd", "Pd", "Pd", "Pd", "Pd", "Pd", "Pd"], "positions_angstrom": [[-1.797, 5.385, 5.5], [-1.797, 8.977, 5.5], [-1.797, 12.569, 5.5], [-5.389, 8.977, 5.5], [1.795, 5.385, 5.5], [1.795, 8.977, 5.5], [-0.002, 10.773, 5.667], [-3.594, 7.181, 5.667], [-3.594, 10.773, 5.667], [3.59, 7.181, 5.667], [-0.002, 3.589, 5.667], [-0.002, 7.181, 5.667], [-3.592, 3.592, 8.105], [-3.592, 7.184, 8.105], [-3.592, 10.776, 8.105], [0.0, 0.0, 8.105], [0.0, 3.592, 8.105], [0.0, 7.184, 8.105], [-1.796, 5.388, 8.105], [-1.796, 8.98, 8.105], [-5.388, 5.388, 8.105], [-5.388, 8.98, 8.105], [1.796, 5.388, 8.105], [-1.796, 1.796, 8.105], [-1.794, 5.385, 10.713], [-1.787, 8.978, 10.724], [-5.385, 5.383, 10.709], [-5.403, 8.973, 10.718], [1.792, 5.387, 10.706], [-1.787, 1.796, 10.722], [-3.593, 3.599, 10.618], [-3.595, 7.185, 10.629], [-3.595, 10.774, 10.631], [0.0, -0.015, 10.612], [-0.003, 3.602, 10.611], [-0.002, 7.184, 10.624], [0.027, 10.791, 13.32], [-3.604, 7.169, 13.294], [-3.607, 10.767, 13.252], [3.594, 7.148, 13.324], [-0.011, 3.598, 13.327], [0.019, 7.177, 13.294], [-1.784, 5.401, 13.238], [-1.798, 8.99, 13.266], [-1.799, 12.563, 13.24], [-5.376, 8.976, 13.228], [1.805, 5.379, 13.238], [1.802, 8.974, 13.21], [-2.335, 16.054, 16.045], [-0.83, 13.667, 15.958], [0.634, 11.244, 15.928], [-5.034, 16.041, 16.046], [-3.531, 13.681, 15.919], [-2.046, 11.254, 16.002], [-0.545, 8.856, 16.026], [-6.241, 13.66, 15.953], [-1.125, 18.444, 15.973], [0.358, 16.053, 16.023], [1.85, 13.648, 16.014], [-3.829, 18.429, 15.925], [-2.582, 17.582, 18.28], [-1.075, 15.171, 18.295], [0.415, 12.765, 18.257], [-5.283, 17.578, 18.266], [-3.768, 15.173, 18.3], [-2.283, 12.793, 18.242], [-0.789, 10.382, 18.283], [-6.465, 15.167, 18.296], [-4.973, 12.789, 18.236], [-3.48, 10.389, 18.29], [1.615, 15.168, 18.299], [-4.068, 19.947, 18.256], [-2.775, 19.111, 20.533], [-1.278, 16.717, 20.533], [0.219, 14.322, 20.533], [1.715, 11.927, 20.533], [-3.972, 16.717, 20.533], [-2.475, 14.322, 20.533], [-0.979, 11.927, 20.533], [0.518, 9.533, 20.533], [-5.169, 14.322, 20.533], [-3.673, 11.927, 20.533], [-2.176, 9.533, 20.533], [-0.679, 7.138, 20.533], [-2.575, 15.918, 22.78], [-1.078, 13.524, 22.78], [0.418, 11.129, 22.78], [-5.269, 15.918, 22.78], [-3.772, 13.524, 22.78], [-2.276, 11.129, 22.78], [-0.779, 8.734, 22.78], [-6.466, 13.524, 22.78], [-1.378, 18.313, 22.78], [0.119, 15.918, 22.78], [1.616, 13.524, 22.78], [-4.072, 18.313, 22.78]]}, "structure_relaxed_by_DFT": {"cell_angstrom": [[3.592, 7.184, 0.0], [-7.184, 7.184, 0.0], [0.0, 0.0, 28.28]], "elements": ["Cl", "Cl", "Cl", "Cl", "Cl", "Cl", "Li", "Li", "Li", "Li", "Li", "Li", "Cl", "Cl", "Cl", "Cl", "Cl", "Cl", "Li", "Li", "Li", "Li", "Li", "Li", "Cl", "Cl", "Cl", "Cl", "Cl", "Cl", "Li", "Li", "Li", "Li", "Li", "Li", "Cl", "Cl", "Cl", "Cl", "Cl", "Cl", "Li", "Li", "Li", "Li", "Li", "Li", "Pd", "Pd", "Pd", "Pd", "Pd", "Pd", "Pd", "Pd", "Pd", "Pd", "Pd", "Pd", "Pd", "Pd", "Pd", "Pd", "Pd", "Pd", "Pd", "Pd", "Pd", "Pd", "Pd", "Pd", "Pd", "Pd", "Pd", "Pd", "Pd", "Pd", "Pd", "Pd", "Pd", "Pd", "Pd", "Pd", "Pd", "Pd", "Pd", "Pd", "Pd", "Pd", "Pd", "Pd", "Pd", "Pd", "Pd", "Pd"], "positions_angstrom": [[-1.797, 5.385, 5.5], [-1.797, 8.977, 5.5], [-1.797, 12.569, 5.5], [-5.389, 8.977, 5.5], [1.795, 5.385, 5.5], [1.795, 8.977, 5.5], [-0.002, 10.773, 5.667], [-3.594, 7.181, 5.667], [-3.594, 10.773, 5.667], [3.59, 7.181, 5.667], [-0.002, 3.589, 5.667], [-0.002, 7.181, 5.667], [-3.592, 3.592, 8.105], [-3.592, 7.184, 8.105], [-3.592, 10.776, 8.105], [0.0, 0.0, 8.105], [0.0, 3.592, 8.105], [0.0, 7.184, 8.105], [-1.796, 5.388, 8.105], [-1.796, 8.98, 8.105], [-5.388, 5.388, 8.105], [-5.388, 8.98, 8.105], [1.796, 5.388, 8.105], [-1.796, 1.796, 8.105], [-1.793, 5.385, 10.669], [-1.79, 8.976, 10.68], [-5.386, 5.385, 10.667], [-5.4, 8.976, 10.676], [1.794, 5.386, 10.668], [-1.787, 1.795, 10.676], [-3.591, 3.594, 10.661], [-3.592, 7.18, 10.661], [-3.59, 10.773, 10.666], [0.003, -0.015, 10.656], [0.0, 3.599, 10.651], [0.0, 7.181, 10.656], [0.019, 10.784, 13.243], [-3.603, 7.17, 13.23], [-3.597, 10.771, 13.202], [3.596, 7.159, 13.261], [-0.008, 3.6, 13.268], [0.013, 7.178, 13.233], [-1.79, 5.386, 13.222], [-1.804, 8.977, 13.256], [-1.801, 12.559, 13.228], [-5.36, 8.978, 13.211], [1.803, 5.38, 13.23], [1.78, 8.974, 13.196], [-2.33, 16.044, 16.021], [-0.816, 13.656, 15.936], [0.642, 11.246, 15.916], [-5.024, 16.037, 16.023], [-3.524, 13.668, 15.895], [-2.04, 11.252, 15.984], [-0.533, 8.85, 16.0], [-6.23, 13.657, 15.94], [-1.121, 18.432, 15.956], [0.363, 16.046, 15.998], [1.864, 13.645, 15.992], [-3.822, 18.427, 15.902], [-2.573, 17.591, 18.242], [-1.061, 15.177, 18.254], [0.426, 12.779, 18.228], [-5.269, 17.592, 18.227], [-3.756, 15.172, 18.26], [-2.269, 12.803, 18.21], [-0.775, 10.394, 18.247], [-6.453, 15.173, 18.262], [-4.956, 12.795, 18.202], [-3.47, 10.397, 18.259], [1.629, 15.179, 18.258], [-4.053, 19.958, 18.224], [-2.788, 19.113, 20.488], [-1.292, 16.718, 20.488], [0.205, 14.323, 20.488], [1.702, 11.929, 20.488], [-3.986, 16.718, 20.488], [-2.489, 14.323, 20.488], [-0.992, 11.929, 20.488], [0.504, 9.534, 20.488], [-5.183, 14.323, 20.488], [-3.686, 11.929, 20.488], [-2.19, 9.534, 20.488], [-0.693, 7.139, 20.488], [-2.589, 15.92, 22.735], [-1.092, 13.525, 22.735], [0.405, 11.13, 22.735], [-5.283, 15.92, 22.735], [-3.786, 13.525, 22.735], [-2.289, 11.13, 22.735], [-0.793, 8.736, 22.735], [-6.48, 13.525, 22.735], [-1.391, 18.314, 22.735], [0.105, 15.92, 22.735], [1.602, 13.525, 22.735], [-4.085, 18.314, 22.735]]}, "run_times": ["search of a film's placings with PET-MAD (96 atoms): 29 s on 16 vCPUs (AMD EPYC).", "r²SCAN+rVV10 relaxation of a slab, 5 runs (48 to 96 atoms): 43 to 172 s each on 16 vCPUs (AMD EPYC).", "r²SCAN+rVV10 levels of a slab (96 atoms): 51 s on 16 vCPUs (AMD EPYC)."]}